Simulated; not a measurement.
{"formula": "CaNi2P4", "space_group": "I4/mmm", "property": "optical response and colour of a metal", "method": {"name": "r²SCAN", "program": "dft", "known_error": "In our tests on 21 metals, its reflectance near 633 nm missed the measured one by 4 percentage points in the median, but by 19 to 28 in copper, TiN and AuAl₂, and in an earlier test by 38 in VN."}, "notes": ["The spectrum is that of independent particles, without local fields or spin–orbit coupling. The free electrons' damping isn't calculated, but taken as 0.1 eV. The transitions between bands are smeared by 0.1 eV, and their lifetimes, which would smooth peaks and dips, are left out.", "A reflectance is a flat surface's at normal incidence, and the colour is that of its mirror reflection in daylight. They and ε are means over polarisations. The film is free-standing and has that mean ε, and the sunlight is AM1.5G. The sphere is far smaller than the wavelength, and a value for a range is a mean over photon energy. The dip is the lowest clear local minimum from 390 to 750 nm, and its place is only rough.", "The lowest plasmon is taken as the first energy at which ε₁ rises through zero with an ε₂ under 2, or under 5 if that zero is sharp. The strongest peak of energy loss can lie far higher. Over 8 eV ε₁ often grazes zero, so the plasmon can be many eV wide, and another zero could have counted. Its energy hasn't been tested against measurement."], "caution": "The crystal's structure or ground state is in some doubt; see the notes after the results.", "structure": {"cell": {"a": 6.628, "c": 5.207}, "sites": [["Ca", "2a", 0, 0, 0], ["Ni", "4d", 0, 0.5, 0.25], ["P", "8j", 0.2655, 0.5, 0]], "relaxed_in": "r²SCAN", "starting_structure": "a calculated one from the Alexandria database"}, "values": {"unscreened_plasma_energy_of_free_electrons_eV": 2.62, "least_unscreened_plasma_energy_over_polarisations_eV": 2.23, "polarisation_of_plasmon_and_onset": "across c", "lowest_plasmon_eV": 17.67, "interband_onset_eV": null, "reflectance_percent": {"450 nm": 37, "550 nm": 41, "633 nm": 39, "650 nm": 38}, "permittivity_at_633_nm": {"ε1": 6.8, "ε2": 13}, "dip_in_reflectance": {"wavelength_nm": 670, "reflectance_percent": 38}, "interband_ε2": {"0.5 eV": 36, "0.75 eV": 22, "1 eV": 14, "1.25 eV": 11, "1.5 eV": 14, "2 eV": 13, "3 eV": 9.7, "5 eV": 7.4}, "colour_CIELAB": {"L*": 70, "a*": -1, "b*": 4, "C*": 4}, "sunlight_absorbed_by_an_opaque_piece_percent": 56, "daylight_through_a_10_nm_film_percent": 35, "width_of_hyperbolic_range_eV": 0.0, "absorption_of_a_small_sphere_in_water_um2_per_um3": {"400 to 700 nm": 15, "700 to 1350 nm": 7.5}, "mean_interband_ε2_from_800_to_2500_nm": 18}, "ground_state": {"method": "r²SCAN", "program": "dft", "energy_above_hull_meV_per_atom": 40, "magnetic_order": "none"}, "notes_on_the_results": {"notes": ["The free electrons' plasma energy is 2.62 eV (2.8 across c and 2.2 along c). The plasmon is given for light polarised across c, where the crystal conducts best. That polarisation's ε₁ first rises through zero at 1.20 eV, but with an ε₂ of 13 that is too damped to count as a plasmon. The lowest zero that is sharp, or has little loss, is the plasmon at 17.67 eV.", "Up to 8 eV, the mean ε₂ of the transitions between bands has local peaks of 14 at 3.8 eV and 8.7 at 6.2 eV. For light polarised across c, the ε₂ of the transitions between bands is already over 1 at 0.3 eV, the lowest energy that is looked at, so no onset is given. A clear window, in which it stays under 1 just above the plasmon, is looked for only where the plasmon lies under 5 eV.", "At 633 nm, by axis, ε is 6.6 + 8.3i across c and 7.1 + 24i along c. Depending on the polarisation, it reflects 33% across c and 53% along c, a contrast of 20 points.", "Between 0.5 and 5 eV, a small sphere of it in water absorbs with its most prominent peak at 3.08 eV, where its cross-section for each volume is 21 μm² per μm³ and ε is 2.2 + 7.5i for the polarisation that absorbs most. By 5 eV that cross-section has risen further, to 59. The sphere's plasmon needs ε₁ near −3.5 and a small ε₂.", "From 6.16 eV to 7.42 eV, ε₁ is negative for one polarisation and positive for another, and that is the widest of several such stretches. But to count as hyperbolic it has to be larger in size than ε₂ in both, and no such range is 0.05 eV wide. Within that stretch it comes nearest at 6.52 eV, where ε is −1.8 + 7.0i across c and 2.1 + 5.6i along c.", "The remaining notes are on the crystal's structure and ground state.", "Another structure of this formula, one built by analogy with a form of SrNi₂P₄, in space group Fddd, lies 10 meV per atom below the crystal."]}, "run_times": {"this_property": ["r²SCAN single point with independent-particle optics (7 atoms, 500 k-points, 250-point k-mesh for the optics, 84 bands, k·p interpolation between the k-points): 37 s on 4 vCPUs (AMD EPYC)."]}}